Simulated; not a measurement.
{"formula": "V2O3", "space_group": "R-3c", "property": "sound speeds, the Debye temperature, and rough estimates of the thermal conductivity", "method": {"name": "Christoffel's equation for sound, starting from the crystal as relaxed in LAK", "program": "VASP 6.6.1", "run_in": "LAK", "by_quantity": ["Debye temperature, longitudinal speed of sound, transverse speed of sound: LAK, from the elastic constants"], "in_general": "The elastic constants, from strained cells in the ground state's own method, give the speeds and the Debye temperature. Cahill's model gives the conductivity of a glass, and Slack's formula a rough one for the crystal, with no scattering calculated and the anharmonicity guessed from Poisson's ratio. In our test on 51 measured crystals, with r²SCAN's elastic constants, Slack's was typically off by a factor of 2.6, either way. The ground state's own program gives the stresses. Our own scripts fit the elastic constants to them, and apply the published formulas."}, "values": {"longitudinal_sound_speed_of_a_polycrystal_in_km/s": 8.47, "shear_sound_speed_of_a_polycrystal_in_km/s": 4.59, "Debye_mean_of_the_sound_speeds_in_km/s": 5.12, "highest_sound_speed_in_any_direction_in_km/s": 8.68, "lowest_sound_speed_in_any_direction_in_km/s": 4.38, "acoustic_impedance_of_a_polycrystal_in_MRayl": 40.7, "Debye_temperature_from_the_elastic_constants_in_K": 699, "least_lattice_thermal_conductivity_at_300_K_by_Cahill's_model_in_W/(m_K)": 1.49, "lattice_thermal_conductivity_at_300_K_by_Slack's_formula_in_W/(m_K)": 16.8}, "structure": {"cell": {"a": 5.061, "c": 14.007}, "sites": [["V", "12c", 0, 0, 0.1511], ["O", "18e", 0.3074, 0, 0.25]], "relaxed_in": "LAK", "starting_structure": "a measured one from the Crystallography Open Database"}, "notes_on_the_results": {"notes": ["Sound, from the elastic constants by VASP's LAK: in a polycrystal 8.47 km/s lengthwise and 4.59 in shear, from a bulk modulus of 210 GPa, a shear modulus of 101 GPa and a density of 4.81 g/cm³. Its acoustic impedance is 40.7 MRayl.", "The three waves' speeds in km/s are 8.36, 4.87 and 4.44 along a; 8.40, 4.77 and 4.77 along c. Over all directions they range from 4.38 to 8.68.", "Debye temperature: 699 K, from a mean speed of 5.12 km/s, which is over the single crystal's directions and weights the slowest waves most.", "Cahill's model gives 1.49 W/(m K) at 300 K for the conductivity that its lattice would have as a glass, which is roughly the least that it could have.", "Slack's formula gives 17 W/(m K) at 300 K, for 10 atoms in the primitive cell and a Grüneisen parameter of 1.73, which is only guessed from Poisson's ratio, 0.29. No scattering of phonons was calculated."]}, "run_times": {"this_calculation": ["The learned potential PET-OMat, finite-difference Hessian to precondition DFT's relaxation, 9 runs (20 atoms): 11 to 13 s each on 4 vCPUs (AMD EPYC), summing to 1.9 min.", "VASP, LAK relaxation in a fixed cell for the elastic constants, 9 runs (20 atoms, 700 k-points, spin-polarised): from 64 min (2 steps) to 6.1 h (4 steps) on 32 vCPUs, summing to 27 h.", "Together these used 856 vCPU-hours."]}}